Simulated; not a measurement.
{"formula": "Ca(OH)2", "space_group": "P-3m1", "property": "the elastic constants, and the bulk, shear and Young's moduli", "method": {"name": "small strains, starting from the crystal as relaxed in r²SCAN", "program": "our DFT code", "run_in": "r²SCAN", "as_run": ["Our DFT code strained the relaxed crystal, in r²SCAN."], "by_quantity": ["bulk modulus: r²SCAN, Hill's mean"], "in_general": "The cell is strained slightly along each independent direction, its atoms are relaxed, and the elastic constants are read from the stresses, in the ground state's own method and magnetic order. The moduli are Hill's means for a dense polycrystal at 0 K. They say how a perfect crystal gives at first, and nothing of when it yields or breaks. Our DFT code, VASP or ABINIT gives the forces and stresses, and our own scripts fit the constants to them. Outside our DFT code they also relax the atoms, and they correct VASP's stress for its cutoff."}, "notes": ["Our DFT code strained the relaxed crystal, in r²SCAN."], "structure": {"cell": {"a": 3.584, "c": 4.838}, "sites": [["Ca", "1a", 0, 0, 0], ["O", "2d", "1/3", "2/3", 0.2363], ["H", "2d", "1/3", "2/3", 0.4352]], "relaxed_in": "r²SCAN", "starting_structure": "a measured one from the Crystallography Open Database"}, "values": {"bulk_modulus_in_GPa": 38, "shear_modulus_in_GPa": 23, "Young's_modulus_in_GPa": 57}, "notes_on_the_results": {"notes": ["Elastic constants in GPa (atoms relaxed under strains of about 1%, x along a and y in the plane of a and b): C₁₁ = 109, C₁₂ = 34.7, C₁₃ = 12.1, C₃₃ = 45.4, C₄₄ = 12.5, C₁₄ = −0.8.", "A polycrystal, by Hill's mean: bulk modulus 37.9 GPa, shear modulus 22.8 GPa, Young's modulus 57.1 GPa, Poisson's ratio 0.25."]}, "run_times": {"this_calculation": ["Our DFT code, r²SCAN relaxation in a fixed cell for the elastic constants, 5 runs (5 atoms, 384 k-points): from 3 s (1 step) to 15 s (5 steps) on 4 vCPUs (Intel Xeon), summing to 61 s."]}}